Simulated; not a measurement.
{"formula": "Rb2PbNiCl6", "space_group": "Fm-3m", "property": "magnetic ground state among collinear orders", "method": {"name": "r²SCAN+U+rVV10 (U = 2.4 eV on Ni)", "program": "dft", "known_error": "On oxides and halides with a U in our tests, it told rightly whether a magnet has a net moment or is an antiferromagnet in 158 of 184, missed measured ordered moments by 0.3 μB on average, and gave an order to 10 of 11 that really have none. Its competing phases and elements may have used any of our builds. Put on one zero, their energies agreed within 0.13 meV per atom in nine of ten, but about one magnetic run in fifty ended in another state."}, "notes": ["The moments are spins alone, and a site's is that within a sphere whose radius is about 0.4 of its atom's shortest bond.", "The values with spin–orbit coupling rest on a further run, with no atom moved and the spins started along c. All the others leave it out.", "In our tests on five chlorides and bromides, the gap in r²SCAN with a U was up to 1.5 eV too narrow.", "With spin–orbit coupling a gap in r²SCAN+U+rVV10 is usually too narrow, so it needn't be nearer the real one than the gap without."], "caution": "Some of these results are doubtful; see the notes after them.", "structure": {"cell": {"a": 10.388}, "sites": [["Rb", "8c", 0.25, 0.25, 0.25], ["Pb", "4a", 0, 0, 0], ["Ni", "4b", 0.5, 0.5, 0.5], ["Cl", "24e", 0.2691, 0, 0]], "relaxed_in": "r²SCAN+U+rVV10 (U = 2.4 eV on Ni)", "starting_structure": "a calculated one from the Open Quantum Materials Database"}, "values": {"magnetic_order": "antiferromagnetic", "kind_of_order_is_decided_in_this_method": true, "net_moment_μB_per_formula_unit": 0.0, "site_moments_μB": {"Ni": [1.65, -1.65]}, "with_spin_orbit": {"sizes_of_spin_moments_μB": {"Ni": 1.64}}, "without_it_on_the_same_k_points": {"sizes_of_spin_moments_μB": {"Ni": 1.65}}, "list_of_orders": [{"order": "the ground state's order (spins opposed in half of the Ni–Ni pairs at 7.35 Å)", "energy_meV_per_magnetic_atom": -31}, {"order": "spins opposed in 2/3 of the Ni–Ni pairs at 7.35 Å", "energy_meV_per_magnetic_atom": -2.8}, {"order": "parallel spins", "energy_meV_per_magnetic_atom": 0}, {"order": "no moments", "energy_meV_per_magnetic_atom": 1828}]}, "ground_state": {"method": "r²SCAN+U+rVV10", "program": "dft", "energy_above_hull_meV_per_atom": 51}, "notes_on_the_results": {"notes": ["By their coarse meshes of k-points, the list's energies can be several meV off.", "Spins are opposed in half of the Ni–Ni pairs at 7.35 Å and in all at 10.39 Å. The spins form alternating (111) layers, 6.0 Å apart. With its spins parallel, the net moment is 2.00 μB per formula unit, which counts the spin outside the spheres too.", "This is the lowest state found from four collinear starts. The list's distances and energies, per Ni, are from rougher runs with fewer k-points, on the structure relaxed from parallel spins. With the two compared states relaxed and with the full k-points, this state lies 17.5 meV per Ni below parallel spins. In the list, the state at +1828 is a metal."]}}